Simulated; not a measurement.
{"property": "how strain changes a hop's barrier", "host": "rhombohedral LaAlO3", "formula": "LaAlO3", "defect": "an interstitial Si", "symbol": "Si_i", "method": "Plane-wave PAW DFT, in a supercell of 160 sites with one k-point away from Γ, Gaussian smearing of 0.01 eV and no symmetry, at 0 K and without vibrations, dispersion or spin–orbit coupling. The starts are the lowest form and the highest saddle of the lowest path for long-range travel that a search with elastic bands had found in r²SCAN, without strain and with an older build. r²SCAN relaxed the atoms to 0.005 eV/Å without strain, and to 0.01 at each strain of the series. The saddle, to twice those forces, came from a minimum-mode search that tested its curvature and order once but not its ends, and was mostly followed by relaxations across that mode and our own Newton steps along it. HSE06 and PBEsol each moved the atoms again, without strain. Each method has its own lattice and elastic constants, and its cutoff's middle is 570 eV in r²SCAN, 510 eV in HSE06 and 510 eV in PBEsol. Each relaxed cell was searched for lower electronic states. A strained one starts from the unstrained structure and magnetic order, so another form may come lower under strain. Dipoles come from the stress less the perfect supercell's, averaged over the defect's own symmetry.", "known_error": "This kind missed its check against measurements. The main methods missed five measured migration volumes, all small, by 93% of their mean size on average. Only one was in a host with a gap, germanium, where r²SCAN has the right sign but over twice the size. No saddle's anisotropy was checked. A migration volume can depend on the supercell's size, mostly in oxides and Ge. In r²SCAN a larger supercell changed 13 of 77 migration volumes by over 10% and 0.5 Å³, with a median of 19% among those. Ten of them were among the 32 in oxides, and two among the five in Ge.", "definitions": "Strain and stress are positive in tension. The conventional cell's a lies along x and its b in the plane of x and y, and tensors are listed as xx, yy, zz, yz, xz and xy. The elastic dipole is minus the formation energy's slope in the strain, with the atoms' chemical potentials fixed. The relaxation volume is that energy's slope in the pressure, where 1 Å³ is 6.24 meV/GPa. It's the crystal's change of volume at a fixed number of sites. An atom's listed neighbours are only its nearest, and may leave out bonds that are over about a tenth longer. The barrier is the saddle's energy over the lowest form's, which needn't lie beside it, and leaves out the defect's formation. The migration dipole is the saddle's less the mean over the lowest form's orientations, and a positive migration volume means that pressure raises the barrier. Under biaxial strain the crystal is a film on the named plane with a free face, and under uniaxial stress a bar along the named direction with free sides, both by linear elasticity. Slopes are for the printed orientation under each equivalent plane or direction. The series takes at each sign the one that lowers the energy most, as if the defect could turn, and does so for the form and the saddle separately, so it gives the easiest copy of this hop, which needn't be enough for long-range travel. The barrier's slopes hold only while a strain splits the lowest form's orientations by less than kT.", "notes": ["This host's stress is far from linear in a strain of 1%, so its elastic constants, and the volumes and slopes that rest on them, are rough.", "The search for this path had a lower r²SCAN barrier in a larger supercell, so the barrier here, and any rate from it, probably depends on the cell's size.", "In the search its energy depended noticeably on the supercell's size.", "Another saddle on the path lay within 0.15 eV of this one, and could become the highest under strain.", "This charge needn't be the stable one at a given Fermi level.", "The series changes the barrier by more than the margin at which the search met another form. No such rival was strained, so at the larger strains this needn't be the barrier to travel.", "The series has no value for the lowest form at a biaxial strain of -2%, a biaxial strain of -1% and a uniaxial strain of -1%, since the whole supercell distorted, so the strained host may not be stable around it.", "In r²SCAN even the far atoms around the saddle moved by a mean 0.20 Å, so its dipole probably depends on the supercell.", "At a biaxial strain of +1% in r²SCAN, the saddle may have changed its form, as an atom moved 0.38 Å and its energy is 61 meV lower than the stresses account for.", "At a biaxial strain of +2% in r²SCAN, the saddle may have changed its form, as an atom moved 0.44 Å.", "At a uniaxial strain of +1% in r²SCAN, the saddle may have changed its form, as an atom moved 0.17 Å and its energy is 17 meV higher than the stresses account for.", "The series has no value for the saddle at a biaxial strain of -2% and a uniaxial strain of -1%, since the whole supercell distorted, so the strained host may not be stable around it."], "host_crystal": {"space_group": "R-3c", "a_b_c_Å": {"r²SCAN": [5.369, 5.369, 13.111], "HSE06": [5.359, 5.359, 13.07], "PBEsol": [5.354, 5.354, 13.05]}, "volume_per_atom_Å3": {"r²SCAN": 10.91, "HSE06": 10.83, "PBEsol": 10.8}, "bulk_modulus_GPa": {"r²SCAN": 200, "HSE06": 200, "PBEsol": 195}, "elastic_constants_in_r²SCAN_GPa": {"C11": 335, "C12": 164, "C13": 95, "C14": 47, "C24": -47, "C33": 427, "C44": 114, "C56": 47, "C66": 86}, "band_gap_eV": {"r²SCAN": 4.39, "HSE06": 5.46, "PBEsol": 3.94}, "gap_under_pressure_meV_per_GPa": {"r²SCAN": -5.9, "HSE06": -9.1, "PBEsol": -7.3}}, "lowest_form": {"charge": 0, "net_spin_μB": 0, "structure_in_r²SCAN": {"point_group_within_0.1_Å": "1", "in_words": "One Si lies between the sites, with 2 O at 1.84 to 1.85 Å, 2 O at 2.16 to 2.18 Å and 2 La at 2.56 to 2.58 Å. The host's other largest moves are La by 0.67 Å and La by 0.67 Å.", "nearest_atoms_Å": ["Si 0.00 0.00 0.00", "O -1.41 -0.64 1.01", "O -0.05 -1.42 -1.18", "O 0.14 1.74 1.27", "O 1.62 0.90 -1.14", "La -1.74 1.17 -1.48", "La 1.89 -0.93 1.48"]}, "Bader_charges_and_volumes_in_r²SCAN": "Si +1.16 e and 9.5 Å³; the perfect host's Al +2.60 e and 3.0 Å³; the perfect host's La +2.14 e and 16.6 Å³; the perfect host's O -1.58 e and 11.6 Å³", "elastic_dipole_eV": {"r²SCAN": [27.5, 25.7, 32.9, -1.4, 4.2, 1.4], "HSE06": [26.6, 26.3, 34.7, -1.5, 4.5, 2.7], "PBEsol": [23.4, 23.5, 32.4, -0.7, 3.9, 3.5]}, "relaxation_volume_Å3": {"r²SCAN": 22.9, "HSE06": 23.3, "PBEsol": 21.6}}, "saddle": {"charge": 0, "net_spin_μB": 0, "structure_in_r²SCAN": {"point_group_within_0.1_Å": "1", "in_words": "One Si lies between the sites, with 3 O at 1.80 to 1.93 Å, 1 Al at 2.10 Å and 1 La at 2.56 Å. One Al has 3 O at 1.71 to 1.73 Å and 1 Si at 2.10 Å, and lies 0.81 Å from a site of Al, which in the perfect crystal has 6 neighbours at a mean 1.90 Å. The host's other largest moves are O by 0.79 Å, O by 0.71 Å, O by 0.65 Å and O by 0.59 Å.", "nearest_atoms_Å": ["Al 0.78 -0.69 -0.16", "Si -0.78 0.69 0.16", "O 0.15 -2.05 -0.96", "O 1.49 -1.21 1.30", "O 1.92 0.21 -1.09", "O -0.94 0.88 -1.62", "O 0.50 1.54 1.17", "O -1.46 -0.63 1.40", "La -2.90 1.41 1.40", "O -1.42 2.42 -3.45"]}, "Bader_charges_and_volumes_in_r²SCAN": "Si +0.63 e and 11.5 Å³; Al +2.45 e and 3.2 Å³", "elastic_dipole_eV": {"r²SCAN": [46.8, 44.2, 46.7, 4.0, -8.9, -17.5], "HSE06": [46.6, 44.7, 46.9, 3.6, -8.5, -17.0], "PBEsol": [42.2, 42.0, 45.5, 4.9, -7.4, -17.6]}, "relaxation_volume_Å3": {"r²SCAN": 36.7, "HSE06": 36.9, "PBEsol": 35.4}}, "hop": {"largest_moves_between_its_ends": "O by (0.7, 1.1, 0.0) Å, O by (-0.8, 0.1, -0.5) Å and O by (0.5, -0.7, 0.4) Å", "barrier_eV": {"r²SCAN": 1.54, "HSE06": 1.53, "PBEsol": 1.72}, "migration_dipole_eV": {"r²SCAN": [20.2, 17.7, 13.8, 4.0, -8.9, -17.5], "HSE06": [20.2, 18.3, 12.1, 3.6, -8.5, -17.0], "PBEsol": [18.8, 18.6, 13.1, 4.9, -7.4, -17.6]}, "migration_volume_Å3": {"r²SCAN": 13.8, "HSE06": 13.6, "PBEsol": 13.9}, "slopes_of_the_barrier": {"meV_per_%_of_biaxial_strain": {"(0 0 1)": {"r²SCAN": -318, "HSE06": -330, "PBEsol": -311}}, "meV_per_%_of_strain_under_uniaxial_stress": {"[1 0 0]": {"r²SCAN": -65, "HSE06": -65, "PBEsol": 5}, "[1 1 0]": {"r²SCAN": 111, "HSE06": 107, "PBEsol": 143}, "[0 1 0]": {"r²SCAN": -260, "HSE06": -260, "PBEsol": -267}}}, "classical_rates_with_an_assumed_prefactor_of_1e13_per_s": {"at_400_°C": {"log10_of_hops_per_s": {"r²SCAN": 1.5, "HSE06": 1.5, "PBEsol": 0.1}, "factor_at_1_GPa_of_pressure": {"r²SCAN": 0.23, "HSE06": 0.23, "PBEsol": 0.23}, "range_of_the_methods_in_decades": 1.4}}}, "agreement_of_the_methods": "Each of the defect's volumes and slopes has 3 methods. Of the 7 that aren't close to zero, they differ on the sign of 1 (the uniaxial slope for the barrier on [1 0 0]), and their range is a median 6% of the largest size.", "series_in_r²SCAN": {"hydrostatic_pressure": {"volume_change_%": [-1.5, 0.0, 1.5], "pressure_GPa": [3.11, 0.0, -2.89], "lowest_form": {"change_in_formation_energy_meV": [424, 0, -427], "mean_distance_from_Si_to_its_2_nearest_O_Å": [1.951, 1.846, 1.824]}, "saddle": {"change_in_formation_energy_meV": [700, 0, -678], "mean_distance_from_Si_to_its_3_nearest_O_Å": [1.844, 1.855, 1.868]}, "barrier_eV": [1.818, 1.542, 1.291]}, "biaxial_strain_on_(0 0 1)": {"strain_%": [-2.0, -1.0, 0.0, 1.0, 2.0], "stress_GPa": [-9.87, -4.75, 0.0, 4.41, 8.51], "volume_change_per_unit_strain": 1.56, "lowest_form": {"change_in_formation_energy_meV": [null, null, 0, -391, -794], "mean_distance_from_Si_to_its_2_nearest_O_Å": [null, null, 1.846, 1.819, 1.803]}, "saddle": {"change_in_formation_energy_meV": [null, 686, 0, -822, -1636], "mean_distance_from_Si_to_its_3_nearest_O_Å": [null, 1.841, 1.855, 1.931, 1.939]}, "barrier_eV": [null, null, 1.542, 1.111, 0.7]}, "uniaxial_stress_along_[1 0 0]_unless_another_is_named": {"strain_%": [-1.0, 0.0, 1.0], "stress_GPa": [-2.92, 0.0, 3.09], "volume_change_per_unit_strain": 0.35, "lowest_form": {"change_in_formation_energy_meV": [null, 0, -90], "mean_distance_from_Si_to_its_2_nearest_O_Å": [null, 1.846, 1.86]}, "saddle": {"direction": [null, null, "[0 1 0]"], "change_in_formation_energy_meV": [null, 0, -302], "mean_distance_from_Si_to_its_3_nearest_O_Å": [null, 1.855, 1.846]}, "barrier_eV": [null, 1.542, 1.33]}}, "run_times": ["r²SCAN relaxation and search for lower states of the perfect supercell, in the DFT code (160 atoms): 339 s on 8 vCPUs (AMD EPYC).", "r²SCAN relaxation and search for lower states, in the DFT code (161 atoms): 431 s on 8 vCPUs (AMD EPYC 9755).", "r²SCAN relaxations and searches for lower states under strain of the perfect supercell, in the DFT code, 5 runs (160 atoms): 477 to 950 s each on 8 vCPUs (AMD EPYC).", "r²SCAN relaxations and searches for lower states under strain, in the DFT code (161 atoms): 2,794 s on 8 vCPUs (AMD EPYC 9755).", "r²SCAN saddle search and search for lower states, in the DFT code (161 atoms): 1,637 s on 8 vCPUs (AMD EPYC 9755).", "r²SCAN saddle searches and searches for lower states under strain, in the DFT code (161 atoms): 8,193 s on 8 vCPUs (AMD EPYC 9755).", "HSE06 relaxation and search for lower states of the perfect supercell, in the DFT code (160 atoms): 37 s on one H200.", "HSE06 relaxation and search for lower states, in the DFT code (161 atoms): 33 s on one H100.", "HSE06 saddle search and search for lower states, in the DFT code (161 atoms): 50 s on one H100.", "PBEsol relaxation and search for lower states of the perfect supercell, in the DFT code (160 atoms): 165 s on 8 vCPUs (AMD EPYC).", "PBEsol relaxation and search for lower states, in the DFT code (161 atoms): 305 s on 8 vCPUs (AMD EPYC 9755).", "PBEsol saddle search and search for lower states, in the DFT code (161 atoms): 303 s on 8 vCPUs (AMD EPYC 9755)."]}